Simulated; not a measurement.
{"formula": "VCrRh", "space_group": "P4/nmm", "property": "altermagnetism and spin splitting", "method": {"name": "r²SCAN", "program": "dft", "known_error": "Its classing of a given order agreed with a second analysis for all 137 antiferromagnets in our tests, so it is as sure as the calculated order and structure."}, "notes": ["In the calculated order, spins are opposed in all of the Cr–Cr pairs at 2.52 Å and in all of the Cr–V pairs at 2.58 Å. The real crystal's pattern can be another.", "The remaining notes are on the crystal's structure and ground state.", "r²SCAN puts the magnetic metals Cr, Fe and Co too low in energy beside many of their compounds, so one that has been made can seem unstable, most of all where that element is among its competing phases.", "r²SCAN can give a metal moments that are too large, or that the real one lacks, and can choose the wrong order."], "values": {"is_altermagnet": false, "largest_spin_moment_within_a_sphere_μB": 2.02}, "structure": {"origin_choice": 2, "cell": {"a": 2.937, "c": 9.267}, "sites": [["V", "2c", 0.25, 0.25, 0.242], ["Cr", "2c", 0.25, 0.25, 0.923], ["Rh", "2c", 0.25, 0.25, 0.6092]], "relaxed_in": "r²SCAN", "starting_structure": "a calculated one from the Alexandria database"}, "ground_state": {"method": "r²SCAN", "program": "dft", "energy_above_hull_meV_per_atom": 100, "magnetic_order": "antiferromagnetic"}, "notes_on_the_results": {"notes": ["It isn't an altermagnet, since a translation takes one spin's atoms to the other's, which makes the two spins' bands the same at every k-point. None of the orders that were searched is one."]}}